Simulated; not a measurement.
{"formula": "KPbPuCl6", "space_group": "P4_2nm", "property": "effective masses", "method": {"name": "r²SCAN+rVV10 without spin–orbit coupling or phonons, as the bare bands' conductivity masses, averaged over each edge's carriers at 300 K", "program": "The DFT code and BoltzTraP2 26.3.1"}, "notes": ["A carrier's mass is the harmonic mean over directions.", "The distance to the next band is the least at one k-point, among the states within 0.1 eV of the edge.", "A density-of-states mass is that of one band with both spins which would hold as many carriers.", "Spin–orbit coupling splits a degenerate valence top, and can make the holes' density-of-states mass lighter.", "The moments are held in their order, which a real crystal may have lost at 300 K. Another order, even of nearly the same energy, can halve or double a heavy mass.", "Values are capped at 50 mₑ. A heavier mass is only rough, and the interpolation's noise can make it far too light.", "In reality an actinide's 5f bands are much changed by spin–orbit coupling and by correlation, which are left out, so the figures for any edge that is made of them are only a rough guide.", "The remaining notes are on the crystal's structure and ground state.", "A partly filled 5f shell has several states in r²SCAN, and a calculation can end in one that is up to 0.1 eV per atom above the lowest, with another gap and another ranking of the magnetic orders.", "r²SCAN puts the filled 5f levels of plutonium too high and the empty ones too low, so the real gap may be much wider than r²SCAN's, as it was by 1.5 to 2 eV in our tests of three dioxides.", "With spin–orbit coupling a gap in r²SCAN+rVV10 is usually too narrow, so it needn't be nearer the real one than the gap without.", "r²SCAN+rVV10 can choose the wrong magnetic order, or give one to a crystal that really has none."], "caution": "Some of these results are doubtful; see the notes after them.", "structure": {"cell": {"a": 6.677, "c": 13.304}, "sites": [["K", "2a", 0, 0, 0], ["Pb", "2a", 0, 0, 0.3325], ["Pu", "2a", 0, 0, 0.6658], ["Cl", "4c", 0.1826, 0.1826, 0.5059], ["Cl", "4c", 0.1962, 0.1962, 0.8169], ["Cl", "4c", 0.2125, 0.2125, 0.1738]], "relaxed_in": "r²SCAN+rVV10", "starting_structure": "a calculated one from the Alexandria database"}, "values": {"electron_mass_mₑ": 15, "electron_masses_by_direction_mₑ": {"in the ab plane": 10, "along c": "over 50"}, "electron_density_of_states_mass_mₑ": 13, "effective_density_of_conduction_states_at_300_K_per_cm3": 1.2e+21, "conduction_bottom_at": "A", "distance_to_the_next_conduction_band_of_its_spin_eV": 0.0, "distance_to_the_conduction_bottom_of_the_other_spin_eV": 1.57, "hole_mass_mₑ": "over 50", "hole_masses_by_direction_mₑ": {"in the ab plane": "over 50", "along c": "over 50"}, "hole_density_of_states_mass_mₑ": 24, "effective_density_of_valence_states_at_300_K_per_cm3": 3e+21, "valence_top_at": "Γ", "distance_to_the_next_valence_band_of_its_spin_eV": 0.0, "distance_to_the_valence_top_of_the_other_spin_eV": 1.88}, "ground_state": {"method": "r²SCAN+rVV10", "program": "dft", "energy_above_hull_meV_per_atom": 84, "magnetic_order": "ferromagnetic", "kind_of_order_is_decided_in_this_method": false}, "notes_on_the_results": {"notes": ["Electrons, whose edge lies at A: 10.2 mₑ in the ab plane and over 680 along c, with a harmonic mean of 15.1. Their density-of-states mass, that of one band with both spins which would hold as many carriers as all their valleys do, is 13.3 mₑ. Two bands of one spin meet at the edge, to within 5 meV. The other spin's edge lies about 1.57 eV higher.", "The valence band comes within 0.02 eV of its top at A too.", "Holes, whose edge lies at Γ: 1800 mₑ in the ab plane and 4000 along c, with a harmonic mean of 2200. Their band comes within 0.02 eV of that edge at A, where the gap counts as direct. Their density-of-states mass, that of one band with both spins which would hold as many carriers as all their valleys do, is 24.3 mₑ. Two bands of one spin meet at the edge, to within 5 meV. The other spin's edge lies about 1.88 eV lower.", "HSE06 puts a band edge in another valley, so the masses may differ from these.", "The gap of these bands, 1.13 eV, is well under HSE06's, 3.52, so their edges may be other states than the real ones, or have other shapes.", "The remaining notes are on the crystal's structure and ground state.", "The ground state's moments on plutonium are the spins alone, without the orbital moments that spin–orbit coupling brings. The real moments on plutonium, and their order, may be quite different, or they may vanish.", "The magnetic order is undecided, since the lowest states are too close to rank with confidence."], "on_the_method": {"known_error": "We have no test on magnets or on bands as narrow as its electrons' and holes', whose masses depend strongly on the functional, and whose real carriers often hop as small polarons."}}, "run_times": {"this_property": ["r²SCAN+rVV10 single point with band energies, 6 runs (18 atoms, 64 k-points, spin-polarised): from 40 s (bands at 2 k-points) to 14 min (bands at 320 k-points) on 16 vCPUs, summing to 30 min.", "BoltzTraP2, band interpolation and Boltzmann transport (18 atoms, 10 bands, 123 irreducible k-points): 6 s on 4 vCPUs (Intel Xeon).", "Together these used 8.1 vCPU-hours."]}}